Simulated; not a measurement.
{"formula": "K2SrNi(NO2)6", "space_group": "Fm-3", "property": "phonon spectrum", "method": {"name": "harmonic phonons by finite displacements in r²SCAN+U", "program": "The DFT code for the forces and phonopy 4.13 for the interpolation, with our own scripts for the force constants and sums", "known_error": "In our tests of r²SCAN on magnetic insulators, mostly with a U, the highest optical frequency at Γ, without any longitudinal shift, was typically 1% from the measured one and at worst 35% (17 crystals), and the entropy, which lacks the spins' part, up to 22% too low (4)."}, "notes": ["The force constants are from frozen waves at 3 distinct wavevectors, on a superlattice that is at least 14 Å across.", "The LO–TO splitting is from Born charges and ε∞ found by perturbation theory with PBEsol+U, on the crystal as relaxed in PBEsol+U, with a U of 6.2 eV on Ni, so the longitudinal modes and the highest frequency are less sure than the rest.", "The sums over the modes are given whether or not the crystal survives to each temperature, and leave out anharmonicity, thermal expansion and the spins' part.", "An instability between the calculated wavevectors could be missed, as could a weak one to a uniform strain.", "The Debye temperature is that of a Debye spectrum with the same mean frequency, and can lie far from the usual one, which rests on the sound waves.", "The dispersion's lines are in the reciprocal axes of the conventional cell, and run from Γ up to the wave that doubles the primitive cell. A point with * is interpolated, which is least sure for the lowest branches, and can make a real mode imaginary. At ζ = 0 the longitudinal modes have their shift for that direction.", "The remaining notes are on the crystal's structure and ground state.", "In our tests on oxides of divalent Mn or Ni, the gap in r²SCAN with a U was mostly too narrow, by up to 1.8 eV.", "r²SCAN+U can choose the wrong magnetic order, or give one to a crystal that really has none."], "caution": "The crystal's structure or ground state is in some doubt; see the notes after the results.", "values": {"has_imaginary_modes": false, "highest_frequency_cm-1": 1410, "optical_frequencies_at_gamma_cm-1": [79, 79, 79, 83, 83, 83, 91, 91, 94, 94, 94, 120, 120, 120, 137, 137, 137, 151, 151, 151, 170, 170, 170, 172, 172, 172, 186, 219, 219, 253, 253, 253, 261, 261, 261, 280, 291, 291, 291, 408, 408, 408, 430, 430, 430, 838, 838, 839, 839, 839, 850, 1337, 1337, 1337, 1358, 1358, 1358, 1375, 1375, 1379, 1379, 1379, 1410], "frequencies_at_zone_boundary_cm-1": {"X": [56, 56, 71, 72, 75, 81, 82, 84, 84, 86, 99, 109, 111, 115, 115, 117, 122, 124, 133, 139, 144, 147, 148, 148, 149, 151, 176, 183, 192, 197, 220, 246, 247, 247, 250, 252, 252, 257, 271, 293, 296, 299, 408, 411, 411, 430, 430, 431, 838, 839, 839, 840, 841, 847, 1337, 1338, 1338, 1367, 1369, 1373, 1375, 1378, 1378, 1381, 1393, 1406], "L": [68, 68, 68, 68, 86, 89, 90, 90, 91, 91, 104, 104, 107, 108, 108, 109, 113, 118, 131, 131, 147, 147, 154, 157, 160, 160, 175, 175, 179, 182, 227, 227, 246, 246, 246, 254, 254, 270, 279, 294, 294, 308, 410, 410, 410, 429, 430, 430, 836, 836, 840, 840, 844, 846, 1347, 1347, 1351, 1351, 1368, 1371, 1375, 1375, 1378, 1378, 1389, 1407]}, "dispersion_cm-1": {"(ζ, 0, 0)": {"ζ = 0": [0, 0, 0, 79, 79, 79, 83, 83, 91, 91, 94, 94, 94, 103, 120, 120, 120, 137, 137, 137, 151, 151, 165, 170, 170, 170, 172, 172, 176, 186, 219, 219, 253, 253, 253, 261, 261, 267, 280, 291, 291, 306, 408, 408, 408, 430, 430, 430, 838, 838, 839, 839, 840, 850, 1337, 1337, 1358, 1358, 1358, 1372, 1375, 1375, 1379, 1379, 1385, 1410], "ζ = 1/2*": [32, 34, 75, 77, 79, 80, 82, 82, 86, 88, 100, 101, 109, 110, 111, 117, 121, 126, 136, 140, 142, 147, 147, 157, 162, 167, 178, 179, 182, 184, 220, 232, 245, 249, 253, 259, 259, 262, 278, 292, 296, 303, 408, 409, 410, 430, 430, 430, 838, 838, 839, 839, 842, 848, 1337, 1338, 1349, 1363, 1364, 1374, 1374, 1376, 1378, 1380, 1389, 1408], "ζ = 1": [56, 56, 71, 72, 75, 81, 82, 84, 84, 86, 99, 109, 111, 115, 115, 117, 122, 124, 133, 139, 144, 147, 148, 148, 149, 151, 176, 183, 192, 197, 220, 246, 247, 247, 250, 252, 252, 257, 271, 293, 296, 299, 408, 411, 411, 430, 430, 431, 838, 839, 839, 840, 841, 847, 1337, 1338, 1338, 1367, 1369, 1373, 1375, 1378, 1378, 1381, 1393, 1406]}, "(ζ, ζ, 0)": {"ζ = 0": [0, 0, 0, 79, 79, 79, 83, 83, 91, 91, 94, 94, 94, 103, 120, 120, 120, 137, 137, 137, 151, 151, 165, 170, 170, 170, 172, 172, 176, 186, 219, 219, 253, 253, 253, 261, 261, 267, 280, 291, 291, 306, 408, 408, 408, 430, 430, 430, 838, 838, 839, 839, 840, 850, 1337, 1337, 1358, 1358, 1358, 1372, 1375, 1375, 1379, 1379, 1385, 1410], "ζ = 1/2*": [47, 65, 74, 77, 80, 84, 88, 90, 91, 93, 95, 101, 102, 109, 110, 115, 119, 123, 130, 140, 142, 144, 150, 155, 163, 166, 167, 175, 182, 189, 227, 228, 245, 246, 249, 254, 257, 266, 277, 293, 297, 304, 409, 410, 410, 430, 430, 430, 836, 838, 839, 841, 843, 847, 1338, 1348, 1350, 1352, 1371, 1372, 1375, 1376, 1378, 1381, 1387, 1407], "ζ = 1": [56, 56, 71, 72, 75, 81, 82, 84, 84, 86, 99, 109, 111, 115, 115, 117, 122, 124, 133, 139, 144, 147, 148, 148, 149, 151, 176, 183, 192, 197, 220, 246, 247, 247, 250, 252, 252, 257, 271, 293, 296, 299, 408, 411, 411, 430, 430, 431, 838, 839, 839, 840, 841, 847, 1337, 1338, 1338, 1367, 1369, 1373, 1375, 1378, 1378, 1381, 1393, 1406]}, "(ζ, ζ, ζ)": {"ζ = 0": [0, 0, 0, 79, 79, 79, 83, 83, 91, 91, 94, 94, 94, 103, 120, 120, 120, 137, 137, 137, 151, 151, 165, 170, 170, 170, 172, 172, 176, 186, 219, 219, 253, 253, 253, 261, 261, 267, 280, 291, 291, 306, 408, 408, 408, 430, 430, 430, 838, 838, 839, 839, 840, 850, 1337, 1337, 1358, 1358, 1358, 1372, 1375, 1375, 1379, 1379, 1385, 1410], "ζ = 1/4*": [40, 40, 60, 77, 77, 81, 86, 86, 88, 88, 99, 101, 101, 101, 114, 114, 119, 139, 139, 140, 144, 144, 146, 165, 165, 172, 174, 174, 178, 181, 224, 224, 249, 249, 249, 257, 257, 268, 280, 293, 293, 306, 409, 409, 409, 430, 430, 430, 837, 837, 840, 840, 842, 848, 1341, 1341, 1356, 1356, 1363, 1372, 1375, 1375, 1378, 1378, 1387, 1409], "ζ = 1/2": [68, 68, 68, 68, 86, 89, 90, 90, 91, 91, 104, 104, 107, 108, 108, 109, 113, 118, 131, 131, 147, 147, 154, 157, 160, 160, 175, 175, 179, 182, 227, 227, 246, 246, 246, 254, 254, 270, 279, 294, 294, 308, 410, 410, 410, 429, 430, 430, 836, 836, 840, 840, 844, 846, 1347, 1347, 1351, 1351, 1368, 1371, 1375, 1375, 1378, 1378, 1389, 1407]}}, "density_of_states": {"bin_width_cm-1": 100, "percent_of_modes": [17, 28, 17, 1, 9, 0, 0, 0, 9, 0, 0, 0, 0, 17, 2]}, "mean_frequency_cm-1": 465, "mean_frequency_by_element_cm-1": {"K": 84, "Sr": 135, "Ni": 221, "N": 748, "O": 435}, "debye_temperature_of_the_mean_frequency_K": 892, "widest_gap_cm-1": 488, "branch_groups": [{"branches": 30, "range_cm-1": [0, 197], "kinetic_energy_percent": {"O": 56, "K": 20, "N": 10}}, {"branches": 9, "range_cm-1": [219, 280], "kinetic_energy_percent": {"O": 77, "N": 19}}, {"branches": 3, "range_cm-1": [291, 308], "kinetic_energy_percent": {"O": 45, "Ni": 42, "N": 13}}, {"branches": 3, "range_cm-1": [408, 411], "kinetic_energy_percent": {"N": 77, "O": 23}}, {"branches": 3, "range_cm-1": [429, 431], "kinetic_energy_percent": {"N": 77, "O": 19}}, {"branches": 6, "range_cm-1": [836, 849], "kinetic_energy_percent": {"O": 81, "N": 19}}, {"branches": 11, "range_cm-1": [1337, 1393], "kinetic_energy_percent": {"N": 59, "O": 41}}, {"branches": 1, "range_cm-1": [1406, 1410], "kinetic_energy_percent": {"N": 55, "O": 45}}], "zero_point_energy_meV_per_atom": 86.5, "vibrational_free_energy_meV_per_atom": {"50 K": 86, "100 K": 83, "200 K": 70, "298 K": 50, "600 K": -47, "1000 K": -227}, "vibrational_entropy_J_per_K_mol_atoms": {"50 K": 2.4, "100 K": 7.9, "200 K": 17.0, "298 K": 23.5, "600 K": 37.2, "1000 K": 48.6}, "isochoric_heat_capacity_J_per_K_mol_atoms": {"50 K": 5.1, "100 K": 10.6, "200 K": 15.4, "298 K": 17.5, "600 K": 21.3, "1000 K": 23.3}, "isochoric_specific_heat_at_298_K_J_per_g_K": 0.771, "mean_on_site_force_constant_N_per_m": {"K": 18, "Sr": 110, "Ni": 206, "N": 688, "O": 361}, "rms_displacement_along_one_axis_at_298_K_Å": {"K": 0.175, "Sr": 0.097, "Ni": 0.093, "N": 0.112, "O": 0.144}, "rms_displacement_along_one_axis_at_0_K_Å": {"K": 0.073, "Sr": 0.042, "Ni": 0.043, "N": 0.06, "O": 0.074}}, "structure": {"cell": {"a": 10.48}, "sites": [["K", "8c", 0.25, 0.25, 0.25], ["Sr", "4a", 0, 0, 0], ["Ni", "4b", 0.5, 0.5, 0.5], ["N", "24e", 0.3014, 0, 0], ["O", "48h", 0, 0.1015, 0.2394]], "relaxed_in": "r²SCAN+U (U = 2.4 eV on Ni)", "starting_structure": "a measured one from the Crystallography Open Database"}, "ground_state": {"method": "r²SCAN+U", "program": "dft", "energy_above_hull_meV_per_atom": 111, "magnetic_order": "ferromagnetic", "kind_of_order_is_decided_in_this_method": false}, "notes_on_the_results": {"notes": ["The optical frequencies at Γ are without the shift of the longitudinal modes, which takes none above the highest.", "The zone's boundary is listed only where a wave doubles the cell. The softest mode there has 43% of its kinetic energy on O, 25% on Sr, 18% on N and 14% on Ni, and moves the atoms mostly across the wavevector.", "The forces are those of its calculated ferromagnetic order at 0 K.", "The remaining notes are on the crystal's structure and ground state.", "The magnetic order is undecided, since the lowest states are too close to rank with confidence. The spins lie 7.4 Å or more apart and hardly couple, so they would be paramagnetic at all but the lowest temperatures.", "The gap depends on the order: in r²SCAN+U and on the same k-points, another state, with opposed spins and no net moment, has a gap that is 0.06 eV wider."]}, "run_times": {"this_property": ["r²SCAN+U single point (22 atoms, 128 k-points, spin-polarised): 24 s on 4 vCPUs (AMD EPYC).", "r²SCAN+U single point, 31 runs (spin-polarised): from 33 s (22 atoms, 128 k-points) to 93 s (44 atoms, 64 k-points) on 16 vCPUs (AMD EPYC), summing to 36 min.", "PBEsol+U single point, 2 runs (22 atoms, spin-polarised): 8 s (3×3×3 k-mesh) and 14 s (5×5×5 k-mesh) on 4 vCPUs (AMD EPYC).", "PBEsol+U relaxation (22 atoms, 3×3×3 k-mesh, spin-polarised, 6 steps): 15 s on 4 vCPUs (AMD EPYC).", "PBEsol+U single point with band energies (22 atoms, 5×5×5 k-mesh, bands at 19 k-points, spin-polarised): 9 s on 16 vCPUs (AMD EPYC).", "PBEsol+U single point with band energies (22 atoms, 5×5×5 k-mesh, bands at 6 k-points, spin-polarised): 15 s on 4 vCPUs (AMD EPYC).", "PBEsol+U DFPT permittivity and Born charges with their ground state (22 atoms, 4×4×4 k-mesh, further k-points of its own for the field's response, spin-polarised): 28 s on 16 vCPUs (AMD EPYC).", "phonopy, phonon spectrum and thermal properties from given force constants (22 atoms): 10 s on 4 vCPUs (Intel Xeon).", "phonopy, phonon density of states from given force constants (22 atoms): 4 s on 4 vCPUs (Intel Xeon).", "phonopy, phonon dispersion from given force constants (22 atoms): 2 s on 4 vCPUs (Intel Xeon).", "Together these used 9.9 vCPU-hours."]}}